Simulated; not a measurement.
{"formula": "Te17Se12", "space_group": "P1", "property": "band gap", "method": {"name": "HSE06, without phonons or spin–orbit coupling, but for the values that name the coupling", "program": "dft", "known_error": "In our tests on 27 semiconductors to which it gave under 1 eV, HSE06 missed the measured gap by 0.2 eV on average."}, "notes": ["HSE06's band edges were sought on its k-mesh, at points where the ground state's bands lie at or near their edges, and where its own levels pointed to a narrower gap. So a place that symmetry doesn't fix is usually taken from those bands, and is only rough.", "The change that spin–orbit coupling makes to the gap is from HSE06 made self-consistent with it.", "In our tests on 16 gaps under 4 eV, HSE06 with the coupling was 0.2 eV narrower than measured on average, and it can be 1 eV narrower in an ionic crystal.", "Coordinates of k are in the reciprocal axes of the conventional cell."], "caution": "The crystal's structure or ground state is in some doubt; see the notes after the results.", "structure": {"cell": {"a": 10.104, "b": 11.269, "c": 11.452, "alpha": 120.46, "beta": 97.65, "gamma": 107.41}, "sites": [["Te", "1a", 0, 0, 0], ["Te", "1a", -0.0047, 0.153, 0.4263], ["Te", "1a", 0.1257, 0.4311, 0.9734], ["Te", "1a", 0.1343, 0.7066, 0.5882], ["Te", "1a", 0.1198, 0.6983, 0.3438], ["Te", "1a", 0.2851, 1.0415, 0.3173], ["Te", "1a", 0.4146, 0.7624, 0.7158], ["Te", "1a", 0.3846, 0.4607, 0.3179], ["Te", "1a", 0.3763, 0.7765, 0.0582], ["Te", "1a", 0.4329, 0.4399, 0.0771], ["Te", "1a", 0.5309, 0.11, 0.9454], ["Te", "1a", 0.5588, 0.6309, 0.9238], ["Te", "1a", 0.5396, 1.0219, 0.6021], ["Te", "1a", 0.6796, 0.5469, 0.4618], ["Te", "1a", 0.6354, 0.2024, 0.509], ["Te", "1a", 0.7936, 0.4969, 0.7742], ["Te", "1a", 0.8077, 1.0284, 0.7023], ["Se", "1a", 0.0603, 0.3884, 0.162], ["Se", "1a", 0.0472, 0.8376, 0.0765], ["Se", "1a", 0.1651, 0.3909, 0.6632], ["Se", "1a", 0.1956, 1.0134, 0.5025], ["Se", "1a", 0.3015, 0.1434, 0.8802], ["Se", "1a", 0.3989, 0.4751, 0.6296], ["Se", "1a", 0.4883, 1.0718, 0.1423], ["Se", "1a", 0.5879, 0.7943, 0.2229], ["Se", "1a", 0.8163, 0.7974, 0.4898], ["Se", "1a", 0.7865, 1.033, 0.0893], ["Se", "1a", 0.8504, 0.424, 0.9423], ["Se", "1a", 0.897, 0.2784, 0.315]], "relaxed_in": "r²SCAN+rVV10", "starting_structure": "a calculated one from the Alexandria database"}, "values": {"band_gap_eV": 0.99, "gap_type": "indirect", "valence_top_at": "near k = (0.16, 0.32, −0.27)", "conduction_bottom_at": "near k = (0.27, 0.28, −0.41)", "least_direct_gap_eV": 1.03, "least_direct_gap_at": "near k = (0.16, 0.32, −0.33)", "band_gap_with_spin_orbit_eV": 0.88, "least_direct_gap_with_spin_orbit_eV": 0.92}, "ground_state": {"method": "r²SCAN+rVV10", "program": "dft", "energy_above_hull_meV_per_atom": 124, "band_gap_eV": 0.67, "band_gap_with_spin_orbit_eV": 0.58, "magnetic_order": "none"}, "notes_on_the_results": {"notes": ["At their nearest, the two edges' k-points lie 0.11 Å⁻¹ apart.", "The remaining notes are on the crystal's structure and ground state.", "The crystal's relaxation moved far from the starting structure."]}, "run_times": {"this_property": ["HSE06 single point with band energies, 2 runs (29 atoms, 4 k-points): 87 s (bands at 3 k-points) and 2.0 min (bands at 11 k-points) on 32 vCPUs.", "HSE06+SOC single point with band energies (29 atoms, 4 k-points, bands at 3 k-points): 12 min on 32 vCPUs (AMD EPYC).", "Together these used 8.2 vCPU-hours."]}}